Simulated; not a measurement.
{"formula": "Nb6MoPt", "space_group": "Pm-3", "property": "Bader charges", "method": {"name": "r²SCAN, with Bader's analysis of the density", "program": "our DFT code", "known_error": "In our tests on over 100 crystals, our DFT code's and VASP's mean charges of an element differed by 0.01 e in the median, and by about 0.3 e at most, in perchlorates, where our DFT code's match a calculation with all the electrons."}, "notes": ["A Bader charge is not an oxidation state: in a salt it's usually smaller, and in an alloy it also counts how the atoms share the space.", "Our own script averages the atoms' charges, and gives any maximum of the density on a bond between two like atoms of a non-metal or metalloid to those atoms.", "Electrons between the atoms, as in an electride, count as an atom's unless the density has a maximum there.", "The values leave out spin–orbit coupling."], "structure": {"cell": {"a": 5.19}, "sites": [["Nb", "6f", 0.2478, 0, 0.5], ["Mo", "1a", 0, 0, 0], ["Pt", "1b", 0.5, 0.5, 0.5]], "relaxed_in": "r²SCAN", "starting_structure": "a calculated one from the Alexandria database"}, "values": {"mean_charges_e": {"Nb": 0.53, "Mo": -1.04, "Pt": -2.14}, "mean_basin_volumes_Å3": {"Nb": 15.9, "Mo": 20.6, "Pt": 23.9}}, "ground_state": {"method": "r²SCAN", "program": "our DFT code", "energy_above_hull_meV_per_atom": 42, "magnetic_order": "none"}, "run_times": {"this_property": ["Our DFT code, r²SCAN single point with Bader charges (8 atoms, 686 k-points): 37 s on 4 vCPUs (Intel Xeon)."]}}